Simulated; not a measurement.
{"formula": "CoNi6Al", "space_group": "P4/mmm", "property": "optical response and colour of a metal", "method": {"name": "r²SCAN", "program": "dft", "known_error": "In our tests on 21 metals, its reflectance near 633 nm missed the measured one by 4 percentage points in the median, but by 19 to 28 in copper, TiN and AuAl₂, and in an earlier test by 38 in VN."}, "notes": ["The spectrum is that of independent particles, without local fields or spin–orbit coupling. The free electrons' damping isn't calculated, but taken as 0.1 eV. The transitions between bands are smeared by 0.1 eV, and their lifetimes, which would smooth peaks and dips, are left out.", "A reflectance is a flat surface's at normal incidence, and the colour is that of its mirror reflection in daylight. They and ε are means over polarisations. The film is free-standing and has that mean ε, and the sunlight is AM1.5G. The sphere is far smaller than the wavelength, and a value for a range is a mean over photon energy.", "These are the figures of the magnetic order that is given, and can change much with that order. The plasma energy and colour can be far off if the moments are false.", "The lowest plasmon is taken as the first energy at which ε₁ rises through zero with an ε₂ under 2, or under 5 if that zero is sharp. The strongest peak of energy loss can lie far higher. Over 8 eV ε₁ often grazes zero, so the plasmon can be many eV wide, and another zero could have counted. Its energy hasn't been tested against measurement.", "The remaining notes are on the crystal's structure and ground state.", "r²SCAN puts the magnetic metals Cr, Fe and Co too low in energy beside many of their compounds, so one that has been made can seem unstable, most of all where that element is among its competing phases.", "r²SCAN can give a metal moments that are too large, or that the real one lacks, and can choose the wrong order."], "values": {"unscreened_plasma_energy_of_free_electrons_eV": 4.86, "least_unscreened_plasma_energy_over_polarisations_eV": 4.21, "polarisation_of_plasmon_and_onset": "across c", "interband_onset_eV": null, "reflectance_percent": {"450 nm": 64, "550 nm": 66, "633 nm": 67, "650 nm": 68}, "permittivity_at_633_nm": {"ε1": -12, "ε2": 24}, "interband_ε2": {"0.5 eV": 58, "0.75 eV": 87, "1 eV": 59, "1.25 eV": 47, "1.5 eV": 33, "2 eV": 23, "3 eV": 12, "5 eV": 5.0}, "plasmonic_quality_−ε1/ε2_at_633_nm": 0.49, "colour_CIELAB": {"L*": 85, "a*": -1, "b*": 2, "C*": 2}, "sunlight_absorbed_by_an_opaque_piece_percent": 30, "daylight_through_a_10_nm_film_percent": 18, "absorption_of_a_small_sphere_in_water_um2_per_um3": {"400 to 700 nm": 14, "700 to 1350 nm": 3.3}, "mean_interband_ε2_from_800_to_2500_nm": 59}, "structure": {"cell": {"a": 3.499, "c": 7.061}, "sites": [["Co", "1a", 0, 0, 0], ["Ni", "1c", 0.5, 0.5, 0], ["Ni", "1d", 0.5, 0.5, 0.5], ["Ni", "4i", 0, 0.5, 0.2461], ["Al", "1b", 0, 0, 0.5]], "relaxed_in": "r²SCAN", "starting_structure": "a calculated one from the Materials Project"}, "ground_state": {"method": "r²SCAN", "program": "dft", "energy_above_hull_meV_per_atom": 14, "magnetic_order": "ferromagnetic"}, "notes_on_the_results": {"notes": ["The free electrons' plasma energy is 4.86 eV (5.1 across c and 4.2 along c). The plasmon is given for light polarised across c, where the crystal conducts best. That polarisation's ε₁ first rises through zero at 5.13 eV, but with an ε₂ of 5.1 that is too damped to count as a plasmon. The lowest zero that is sharp, or has little loss, is the plasmon at 12.14 eV.", "Up to 8 eV, the mean ε₂ of the transitions between bands has local peaks of 88 at 0.7 eV and 7.7 at 6.1 eV. For light polarised across c, the ε₂ of the transitions between bands is already over 1 at 0.3 eV, the lowest energy that is looked at, so no onset is given. A clear window, in which it stays under 1 just above the plasmon, is looked for only where the plasmon lies under 5 eV.", "At 633 nm, depending on the polarisation, it reflects 66% across c and 69% along c, a contrast of 3 points.", "Between 0.5 and 5 eV, a small sphere of it in water absorbs with its most prominent peak at 4.41 eV, where its cross-section for each volume is 92 μm² per μm³ and ε is −2.8 + 4.8i for the polarisation that absorbs most. The sphere's plasmon needs ε₁ near −3.5 and a small ε₂.", "From 0.45 eV to 0.77 eV, ε₁ is negative for one polarisation and positive for another, and that is the widest of several such stretches. But to count as hyperbolic it has to be larger in size than ε₂ in both, and no such range is 0.05 eV wide. Within that stretch it comes nearest at 0.54 eV, where ε is −41 + 81i across c and 35 + 71i along c."]}, "run_times": {"this_property": ["r²SCAN single point with independent-particle optics (8 atoms, 980 k-points, 65 empty bands, k·p interpolation between the k-points, spin-polarised): 78 min on 4 vCPUs (AMD EPYC)."]}}